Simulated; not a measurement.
{"formula": "Y7ScO12", "space_group": "C2/c", "property": "vacancy", "of": {"defect": "Sc vacancy", "charge": 0}, "method": {"name": "r²SCAN supercell, relaxed in a fixed cell", "program": "dft", "known_error": "In 25 pure metals the vacancy's energy was 0.3 eV from the measured one on average and up to 1.1 eV off, and five vacancies other than O's in compounds with a gap were 0.2 to 1.1 eV too low; no alloy or metallic compound was checked, and of magnetic compounds only two oxides, whose O vacancies were 0.3 and 0.9 eV too high."}, "notes": ["It is in a supercell of 80 atoms that repeats every 10.5 Å.", "In the compound the chemical potential of Sc is at most its element's, and wherever it is lower, the vacancy costs less by as much.", "Only the neutral defect was calculated, though in a crystal with a gap a charged one may cost less.", "The remaining notes are on the crystal's structure and ground state.", "The gap in r²SCAN is typically 20 to 30% too narrow, by our tests."], "caution": "Some of these results are doubtful; see the notes after them.", "values": {"formation_energy_with_its_atom_put_in_its_element_eV": 14.23, "the_same_with_no_atom_moved_eV": 15.8, "element_as": "hcp Sc (space group P6_3/mmc, ferromagnetic in r²SCAN, unlike the real metal; the moments lower that metal by about 40 meV per Sc atom)", "change_of_net_moment_muB": 1.0}, "structure": {"cell": {"a": 14.833, "b": 10.518, "c": 10.51, "beta": 134.84}, "sites": [["Y", "4a", 0, 0, 0], ["Y", "4e", 0, 0.2203, 0.25], ["Y", "4e", 0, 0.7117, 0.25], ["Y", "8f", 0.216, 0.2514, 0.7176], ["Y", "8f", 0.2461, 0.4981, 0.5302], ["Sc", "4b", 0, 0.5, 0], ["O", "8f", 0.0903, 0.3738, 0.4571], ["O", "8f", 0.1003, 0.1314, 0.7436], ["O", "8f", 0.1262, 0.364, 0.0338], ["O", "8f", 0.1314, 0.1403, 0.2296], ["O", "8f", 0.1356, 0.41, 0.7628], ["O", "8f", 0.1408, 0.1008, 0.5104]], "relaxed_in": "r²SCAN", "starting_structure": "an ordered model of a disordered alloy, made by putting other elements into a structure from the Materials Project or the Crystallography Open Database and relaxing it with the learned potential PET-OMat"}, "ground_state": {"method": "r²SCAN", "program": "dft", "energy_above_hull_meV_per_atom": 14, "magnetic_order": "none"}, "notes_on_the_results": {"notes": ["Relaxing moves the nearest atoms: 6 O by between 0.95 Å inwards and 0.49 Å outwards. That counts only the distance from the site, and the whole move is up to 1.47 Å. The distances that shorten by 0.4 Å or more, to under 3.6 Å, are 1 O–O from 2.82 to 1.34 Å, 1 O–Y from 4.27 to 3.33 Å and 1 O–O from 3.87 to 3.43 Å.", "The crystal's gap in r²SCAN is 4.53 eV, and the vacancy leaves 1.0 empty states in it, about 1.2 eV above the valence band, and 2.0 empty states in it, about 4.1 eV above the valence band. Its filled levels lie up to about 0.2 eV above the valence band.", "Many real oxides, nitrides and halides trap a hole on one or two anions beside a cation's vacancy, and a functional without exact exchange tends to spread it. So such a vacancy's empty levels may lie much deeper in the gap, and nothing here shows that it is a shallow acceptor.", "A learned potential (PET-OMat) gave DFT its first guess. It also pushed the atoms around this vacancy to look for other minima, and found six low ones. One of those led DFT to the form that counts. Such a search can miss a still lower one. Four further starting structures for DFT had a new bond between two of the vacancy's anions. Those gave no clearly lower form. Also relaxed: the same site from another pushed guess, 0.07 eV higher (its largest move is O's 2.10 Å and its shortest new contact is O–O at 1.34 Å); the same site from another pushed guess, 0.13 eV higher (its largest move is O's 2.21 Å and its shortest new contact is O–O at 1.35 Å); the same site from another pushed guess, 0.15 eV higher (its largest move is O's 1.31 Å and its shortest new contact is O–O at 1.36 Å); the same site from its first guess, 0.50 eV higher."]}, "run_times": {"this_property": ["The learned potential PET-OMat, relaxations of a supercell with a vacancy (79 atoms, 1 defect position): 64 s on 16 vCPUs (AMD EPYC).", "r²SCAN relaxation in a fixed cell, 25 runs (4 k-points): from 24 s (79 atoms, 4 steps) to 1.7 min (79 atoms, spin-polarised, 12 steps) on 16 vCPUs (AMD EPYC), summing to 24 min.", "r²SCAN single point, 31 runs: from 18 s (40 atoms, 54 k-points) to 2.6 min (79 atoms, 3×3×3 k-mesh, spin-polarised) on 16 vCPUs (AMD EPYC), summing to 22 min.", "r²SCAN single point (40 atoms, 2×2×2 k-mesh): 21 s on 4 vCPUs (AMD EPYC).", "Together these used 12 vCPU-hours.", "Its runs, timed or not, include those on the perfect crystal, but not any shared ones behind its element's energy."]}}